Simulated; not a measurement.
{"material": "NiSb₂ on H-terminated diamond(110)", "family": "contacts to diamond", "design": {"semiconductor": "diamond", "face": "(110)", "contact": "NiSb2", "termination": "H"}, "name": "NiSb₂ on H-terminated diamond(110)", "semiconductor": "diamond", "semiconductor_face": "(110)", "contact": "NiSb2", "contact_structure": "relaxed from COD 9012553", "contact_space_group": "Pnnm", "spin": "none, so any magnetic order is left out", "terminating_element": "H", "segregated_element": null, "method": "Periodic cells of alternating semiconductor and contact, each with two interfaces and its own orientation of the contact, which takes the strain. The learned potential PET-MAD chose each cell's endings and arrangement. Our DFT code then relaxed all but the semiconductor's middle in r²SCAN (PAW, 480 eV). A barrier joins r²SCAN's Fermi level to the bulk's HSE06 band edges through the electrostatic potential in that middle, with spin–orbit coupling in the valence edge. It and the interface energy are means of the cell's two interfaces. The interface energy is against the bulk semiconductor and the strained contact, whose strain energy is the learned potential's, at the chemical potentials given, which are in the middle of any range that is left free, and against the pure element for any added atoms. That with no reservoir has each cell at the potentials that favour it least, of those that the two crystals allow. A relaxation has settled once its forces are under 0.12 eV/Å and the next step promises under 0.03 eV, or once they are under 0.35 eV/Å and two steps have gained under 0.03 eV.", "check_against_measurements": {"summary": "This method failed its comparison with measurements on such contacts. Against published hole barriers of 38 contacts on bare or terminated diamond, it was 0.62 eV off (root mean square), and 0.31 eV too high on average. The difference between two contacts or terminations was 0.66 eV off, which ties with the 0.67 eV of predicting none. Compounds and interface energies are unchecked. That comparison came before terminated faces were made to keep their order, and a rerun of most of those cases was no better. The calculated gap is 5.30 eV, against a measured 5.47 (as quoted by Baumann and Nemanich, Journal of Applied Physics 83, 2072, 1998). So these values are this method's, and aren't known to be a real contact's.", "properties": {}}, "notes": ["with one cell, the barrier is that of the arrangement found, and another search could give a different one", "the interface energy includes the added atoms' binding, against their own gas or crystal, so it can be negative", "every interface is clean and at 0 K; the search lets the outer 3 to 4 Å of each crystal mix, which for a reactive metal can take up most or all of the contact, as that may be only 11 Å thick", "the search is short and can miss the lowest arrangement, and the barriers have no image lowering or band bending", "the k-mesh is shifted to leave out the zone's centre, so states at a band's very edge aren't sampled; a negative barrier means that the Fermi level lies in the band, and its size is rough", "VASP supplied the band edges' small steps from the k-mesh to the true extrema, and the spin–orbit shift", "each face has one terminating atom for each of its outer atoms, and the search favoured arrangements that keep that layer on it under the contact"], "caution": "Some of these results are doubtful; see the notes after them.", "electron_barrier_eV": 4.9, "hole_barrier_eV": 0.4, "hse06_band_gap_eV": 5.3, "interface_energy_J_per_m2": -0.24, "interface_energy_with_no_reservoir_J_per_m2": -0.11, "values_are": "means over the cells", "cells_without_a_result": 0, "barrier_standard_error_eV": 0.15, "barrier_standard_error_is": "from the difference between a cell's two interfaces", "chemical_potentials_against_the_elements_eV": {"C": 0.0, "Ni": -0.29, "Sb": -0.15}, "cells": [{"contact_face": "(011)", "contact_strains_percent": [-3.0, -3.8], "area_angstrom2": 35.9, "formula": "C112H16Ni6Sb16", "electron_barrier_eV": 4.9, "hole_barrier_eV": 0.4, "interface_energy_J_per_m2": -0.24, "rough_electron_barriers_at_the_semiconductors_upper_and_lower_faces_from_the_field_in_its_middle_eV": [4.74, 5.05], "k_mesh": [6, 4, 1], "largest_force_eV_per_angstrom": 0.159, "relaxation_settled": true, "thickest_mixed_layer_angstrom": 0.0, "contact_atoms": 22, "contact_atoms_over_3.6_angstrom_from_the_semiconductors": 22, "structure_from_the_learned_potential": {"lattice_angstrom": [[5.035, 0.0, 0.0], [0.0, 7.121, 0.0], [-2.51, -0.147, 35.456]], "species": ["Ni", "Ni", "Sb", "Sb", "Sb", "Sb", "H", "H", "H", "H", "H", "H", "H", "H", "C", "C", "C", "C", "C", "C", "C", "C", "C", "C", "C", "C", "C", "C", "C", "C", "C", "C", "C", "C", "C", "C", "C", "C", "C", "C", "C", "C", "C", "C", "C", "C", "C", "C", "C", "C", "C", "C", "C", "C", "C", "C", "C", "C", "C", "C", "C", "C", "C", "C", "C", "C", "C", "C", "C", "C", "C", "C", "C", "C", "C", "C", "C", "C", "C", "C", "C", "C", "C", "C", "C", "C", "C", "C", "C", "C", "C", "C", "C", "C", "C", "C", "C", "C", "C", "C", "C", "C", "C", "C", "C", "C", "C", "C", "C", "C", "C", "C", "C", "C", "C", "C", "C", "C", "C", "C", "C", "C", "C", "C", "C", "C", "H", "H", "H", "H", "H", "H", "H", "H", "Sb", "Sb", "Sb", "Sb", "Ni", "Ni", "Sb", "Sb", "Sb", "Sb", "Ni", "Ni", "Sb", "Sb", "Sb", "Sb"], "cartesian_positions_angstrom": [[3.798, 1.32, -13.016], [1.137, 4.881, -13.015], [2.445, 6.671, -11.785], [2.487, 3.111, -11.788], [0.236, 1.339, -10.862], [4.698, 4.895, -10.854], [5.042, 3.244, -7.811], [3.786, 1.205, -7.808], [1.257, 1.205, -7.805], [2.525, 3.245, -7.813], [3.784, 4.767, -7.81], [2.519, 6.806, -7.814], [5.037, 6.806, -7.814], [1.256, 4.767, -7.81], [1.262, 1.801, -6.891], [5.039, 2.655, -6.891], [3.781, 1.8, -6.893], [2.522, 2.655, -6.893], [3.778, 5.361, -6.894], [2.52, 6.216, -6.894], [1.261, 5.362, -6.894], [0.001, 6.216, -6.894], [1.259, 0.888, -5.664], [5.038, 3.564, -5.661], [2.519, 0.004, -5.663], [3.778, 0.889, -5.664], [3.781, 4.452, -5.664], [2.522, 3.566, -5.664], [0.0, 0.003, -5.664], [1.262, 4.45, -5.664], [1.262, 1.778, -4.404], [2.519, 6.232, -4.406], [3.778, 5.339, -4.405], [3.777, 1.779, -4.405], [0.0, 6.232, -4.406], [1.259, 5.34, -4.404], [0.002, 2.669, -4.404], [2.519, 2.672, -4.407], [0.0, 0.0, -3.147], [3.777, 4.451, -3.147], [0.0, 3.561, -3.147], [3.777, 0.89, -3.147], [2.518, 0.0, -3.147], [1.259, 4.451, -3.147], [2.518, 3.561, -3.147], [1.259, 0.89, -3.147], [1.259, 1.78, -1.888], [0.0, 6.231, -1.888], [1.259, 5.341, -1.888], [0.0, 2.67, -1.888], [3.777, 1.78, -1.888], [2.518, 6.231, -1.888], [3.777, 5.341, -1.888], [2.518, 2.67, -1.888], [2.518, 3.561, -0.629], [1.259, 0.89, -0.629], [2.518, 0.0, -0.629], [1.259, 4.451, -0.629], [0.0, 3.561, -0.629], [3.777, 0.89, -0.629], [0.0, 0.0, -0.629], [3.777, 4.451, -0.629], [3.777, 5.341, 0.629], [2.518, 2.67, 0.629], [3.777, 1.78, 0.629], [2.518, 6.231, 0.629], [1.259, 5.341, 0.629], [0.0, 2.67, 0.629], [1.259, 1.78, 0.629], [0.0, 6.231, 0.629], [0.0, 0.0, 1.888], [3.777, 4.451, 1.888], [0.0, 3.561, 1.888], [3.777, 0.89, 1.888], [2.518, 0.0, 1.888], [1.259, 4.451, 1.888], [2.518, 3.561, 1.888], [1.259, 0.89, 1.888], [1.259, 1.78, 3.147], [0.0, 6.231, 3.147], [1.259, 5.341, 3.147], [0.0, 2.67, 3.147], [3.777, 1.78, 3.147], [2.518, 6.231, 3.147], [3.777, 5.341, 3.147], [2.518, 2.67, 3.147], [3.776, 4.452, 4.402], [2.517, 3.561, 4.403], [1.258, 4.453, 4.405], [3.778, 0.89, 4.405], [-0.001, 3.561, 4.404], [1.259, 0.892, 4.405], [2.518, 0.002, 4.405], [5.037, 0.002, 4.403], [5.036, 2.674, 5.663], [2.518, 2.674, 5.661], [3.777, 5.34, 5.659], [1.259, 5.344, 5.66], [5.034, 6.232, 5.659], [2.518, 6.232, 5.662], [1.259, 1.783, 5.66], [3.777, 1.782, 5.66], [0.002, 3.564, 6.918], [2.519, 7.12, 6.92], [3.779, 0.891, 6.916], [1.26, 0.891, 6.916], [3.779, 4.456, 6.919], [1.26, 4.457, 6.917], [2.52, 3.564, 6.917], [0.001, 7.121, 6.917], [0.003, 2.672, 8.177], [2.519, 6.231, 8.181], [1.258, 1.786, 8.174], [3.777, 5.349, 8.176], [3.782, 1.786, 8.176], [2.52, 2.668, 8.174], [1.259, 5.348, 8.178], [0.0, 6.23, 8.176], [3.776, 4.435, 9.402], [1.258, 4.434, 9.403], [5.034, 3.584, 9.403], [1.263, 0.873, 9.403], [2.518, 3.582, 9.406], [2.522, 0.025, 9.406], [0.004, 0.024, 9.405], [3.78, 0.876, 9.404], [3.775, 5.03, 10.317], [1.258, 5.028, 10.319], [2.525, 2.991, 10.326], [1.25, 1.465, 10.32], [-0.004, 2.986, 10.318], [2.523, 6.554, 10.324], [0.016, 6.552, 10.322], [3.787, 1.478, 10.316], [4.698, 5.004, 13.416], [0.261, 1.426, 13.419], [2.455, 3.227, 14.35], [2.5, 6.785, 14.36], [3.81, 1.457, 15.576], [1.146, 5.018, 15.577], [4.862, 3.314, 16.842], [0.09, 6.874, 16.846], [2.358, 1.239, 17.741], [2.594, 4.798, 17.745], [3.734, 6.656, 19.007], [1.217, 3.095, 19.008], [4.874, 1.391, 20.272], [0.074, 4.952, 20.273], [2.343, 6.437, 21.169], [2.606, 2.877, 21.172]]}, "structure_relaxed_in_r2scan": {"lattice_angstrom": [[5.035, 0.0, 0.0], [0.0, 7.121, 0.0], [-2.513, -0.192, 35.493]], "species": ["Ni", "Ni", "Sb", "Sb", "Sb", "Sb", "H", "H", "H", "H", "H", "H", "H", "H", "C", "C", "C", "C", "C", "C", "C", "C", "C", "C", "C", "C", "C", "C", "C", "C", "C", "C", "C", "C", "C", "C", "C", "C", "C", "C", "C", "C", "C", "C", "C", "C", "C", "C", "C", "C", "C", "C", "C", "C", "C", "C", "C", "C", "C", "C", "C", "C", "C", "C", "C", "C", "C", "C", "C", "C", "C", "C", "C", "C", "C", "C", "C", "C", "C", "C", "C", "C", "C", "C", "C", "C", "C", "C", "C", "C", "C", "C", "C", "C", "C", "C", "C", "C", "C", "C", "C", "C", "C", "C", "C", "C", "C", "C", "C", "C", "C", "C", "C", "C", "C", "C", "C", "C", "C", "C", "C", "C", "C", "C", "C", "C", "H", "H", "H", "H", "H", "H", "H", "H", "Sb", "Sb", "Sb", "Sb", "Ni", "Ni", "Sb", "Sb", "Sb", "Sb", "Ni", "Ni", "Sb", "Sb", "Sb", "Sb"], "cartesian_positions_angstrom": [[3.84, 1.31, -13.072], [1.107, 4.87, -13.073], [2.465, 6.641, -11.89], [2.483, 3.079, -11.888], [0.334, 1.316, -10.884], [4.614, 4.879, -10.887], [5.035, 3.239, -7.815], [3.78, 1.203, -7.819], [1.256, 1.202, -7.814], [2.522, 3.241, -7.816], [3.779, 4.771, -7.812], [2.517, 6.809, -7.82], [5.033, 6.807, -7.819], [1.257, 4.773, -7.816], [1.259, 1.796, -6.899], [5.036, 2.649, -6.897], [3.778, 1.796, -6.903], [2.518, 2.649, -6.899], [3.775, 5.364, -6.896], [2.517, 6.217, -6.903], [1.259, 5.364, -6.899], [-0.001, 6.216, -6.901], [1.258, 0.887, -5.669], [5.035, 3.564, -5.668], [2.518, 0.005, -5.669], [3.778, 0.887, -5.67], [3.778, 4.45, -5.668], [2.518, 3.566, -5.67], [0.0, 0.003, -5.668], [1.258, 4.449, -5.67], [1.26, 1.778, -4.406], [2.518, 6.233, -4.407], [3.776, 5.34, -4.405], [3.776, 1.779, -4.407], [-0.002, 6.232, -4.406], [1.258, 5.341, -4.406], [0.001, 2.669, -4.407], [2.517, 2.672, -4.407], [0.0, 0.0, -3.147], [3.777, 4.451, -3.147], [0.0, 3.561, -3.147], [3.777, 0.89, -3.147], [2.518, 0.0, -3.147], [1.259, 4.451, -3.147], [2.518, 3.561, -3.147], [1.259, 0.89, -3.147], [1.259, 1.78, -1.888], [0.0, 6.231, -1.888], [1.259, 5.341, -1.888], [0.0, 2.67, -1.888], [3.777, 1.78, -1.888], [2.518, 6.231, -1.888], [3.777, 5.341, -1.888], [2.518, 2.67, -1.888], [2.518, 3.561, -0.629], [1.259, 0.89, -0.629], [2.518, 0.0, -0.629], [1.259, 4.451, -0.629], [0.0, 3.561, -0.629], [3.777, 0.89, -0.629], [0.0, 0.0, -0.629], [3.777, 4.451, -0.629], [3.777, 5.341, 0.629], [2.518, 2.67, 0.629], [3.777, 1.78, 0.629], [2.518, 6.231, 0.629], [1.259, 5.341, 0.629], [0.0, 2.67, 0.629], [1.259, 1.78, 0.629], [0.0, 6.231, 0.629], [0.0, 0.0, 1.888], [3.777, 4.451, 1.888], [0.0, 3.561, 1.888], [3.777, 0.89, 1.888], [2.518, 0.0, 1.888], [1.259, 4.451, 1.888], [2.518, 3.561, 1.888], [1.259, 0.89, 1.888], [1.259, 1.78, 3.147], [0.0, 6.231, 3.147], [1.259, 5.341, 3.147], [0.0, 2.67, 3.147], [3.777, 1.78, 3.147], [2.518, 6.231, 3.147], [3.777, 5.341, 3.147], [2.518, 2.67, 3.147], [3.777, 4.452, 4.406], [2.517, 3.561, 4.408], [1.257, 4.452, 4.408], [3.778, 0.89, 4.407], [-0.001, 3.558, 4.407], [1.262, 0.89, 4.408], [2.52, -0.001, 4.409], [5.037, -0.001, 4.409], [5.035, 2.671, 5.667], [2.518, 2.673, 5.668], [3.778, 5.338, 5.667], [1.26, 5.341, 5.666], [5.036, 6.229, 5.668], [2.519, 6.229, 5.667], [1.26, 1.78, 5.668], [3.776, 1.78, 5.667], [0.003, 3.56, 6.926], [2.519, 7.119, 6.926], [3.777, 0.89, 6.925], [1.259, 0.887, 6.925], [3.782, 4.452, 6.926], [1.26, 4.452, 6.925], [2.521, 3.564, 6.926], [-0.001, 7.12, 6.926], [0.005, 2.668, 8.187], [2.52, 6.227, 8.189], [1.26, 1.779, 8.188], [3.779, 5.344, 8.185], [3.78, 1.784, 8.188], [2.518, 2.668, 8.188], [1.259, 5.344, 8.187], [0.0, 6.228, 8.188], [3.778, 4.434, 9.415], [1.257, 4.433, 9.419], [5.035, 3.58, 9.418], [1.263, 0.866, 9.416], [2.518, 3.582, 9.419], [2.522, 0.016, 9.42], [0.003, 0.015, 9.42], [3.78, 0.872, 9.42], [3.785, 5.028, 10.33], [1.254, 5.022, 10.338], [2.518, 2.989, 10.335], [1.258, 1.461, 10.331], [-0.003, 2.988, 10.336], [2.524, 6.554, 10.341], [0.004, 6.539, 10.334], [3.782, 1.471, 10.333], [4.614, 5.036, 13.393], [0.34, 1.482, 13.392], [2.469, 3.275, 14.403], [2.486, 6.836, 14.399], [3.846, 1.484, 15.582], [1.109, 5.046, 15.582], [4.866, 3.329, 16.884], [0.089, 6.89, 16.883], [2.381, 1.24, 17.732], [2.575, 4.802, 17.732], [3.738, 6.642, 19.002], [1.219, 3.082, 19.002], [4.898, 1.363, 20.274], [0.059, 4.923, 20.274], [2.35, 6.396, 21.122], [2.606, 2.835, 21.122]]}}], "notes_on_the_results": {"notes": ["at hole barriers under 0.59 eV the Fermi level is inside r²SCAN's own valence band, whose holes may hold the barrier up", "the search could add or remove atoms at the chemical potentials given, as if from a reservoir, and the interface energy includes what that gained; had the two crystals been their only source, with pure elements left over, the same cells would give −0.11 J/m², or less if those elements reacted in turn"]}, "run_times": ["structure search with the learned potential PET-MAD, 2 runs (150 to 189 atoms): 1,305 to 1,722 s each on 16 vCPUs (AMD EPYC).", "r²SCAN relaxation in our DFT code (150 atoms): 233 s on 16 vCPUs (AMD EPYC).", "r²SCAN single point in our DFT code (150 atoms): 245 s on 16 vCPUs (AMD EPYC)."]}